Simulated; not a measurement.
{"material": "amorphous SiO₂/largely crystalline HfO₂ with an oxide layer of 50% Ba and 50% Y", "family": "dipole layers between amorphous silica and largely crystalline hafnia", "design": {"dopant": "Y", "codopant": "Ba", "share": 50}, "added_cations_1e14_per_cm2": {"Ba": 3.63, "Y": 3.63}, "method": "Learned potentials made this structure. NEP89 quenched the two films, and PET-MAD relaxed them, and then, with every mass set to 25 u, melted the middle of the stack at 5000 K, held it at 3200 K for 4.5 ps, cooled it to 1400 K in 9 ps and then to 100 K, and relaxed it. r²SCAN at 500 eV (PAW, Γ point, dipole correction) then relaxed it for up to 12 steps, towards 0.12 eV/Å. Atoms tagged 0 stayed where the potentials put them, and those tagged 2 moved as one body. The undoped stacks' and crystalline oxides' values were calculated beforehand in the DFT code, with the same PAW files. A threshold shift is the vacuum step of a blank, which is the same stack with a layer of HfO₂, less this stack's.", "check_against_measurements": "This method missed its check: for six elements, differences between mean shifts were 0.32 V off, where 0.25 was allowed and predicting no change gives 0.44. That supports a large change's direction, and not its size. The other quantities are unchecked. No measured shift was compared for Ba. Measured with Y alone, in other stacks: −0.14 V for 0.1 nm of its oxide, and −0.22 V for 0.7 nm (Zheng et al., IEEE Transactions on Electron Devices, 2022).", "limits": "There is no silicon channel, gate metal or fixed charge, and the layer was put at the interface by hand. The potentials have no explicit long-range electrostatics. PET-MAD's energies favour large dipoles more than r²SCAN's do, so it probably exaggerates differences between layers. The slab's free faces can set its gap. The melt's height is fixed by an assumed volume for each oxide, which the added thickness mostly repeats.", "note": "This is one small glass. Its step scatters from glass to glass by 0.6 to 1.2 V, depending on the layer, so only the mean of many is a prediction. A state's shares are as the DFT code divides it among the atoms, and another division would give other shares.", "zero_of_the_shifts": "The blank only adds HfO₂ to HfO₂, which should shift nothing, yet its vacuum step lies 0.26 ± 0.05 V from that of the stack with no layer, for an unknown cause. So the zero of these shifts is unsure by about that much, and those from the blank were mostly more negative than the measured ones.", "threshold_shift_of_all_cells_V": {"mean": -1.091, "standard_error": 0.063, "cells": 128, "mean_from_the_stack_with_no_layer": -0.827}, "r2SCAN": {"vacuum_step_hafnia_less_silica_eV": -1.183, "slab_gap_eV": 3.712, "highest_filled_state_shares": {"Si": 0.0, "O": 0.94, "Hf": 0.02, "Ba": 0.02, "Y": 0.01}, "lowest_empty_state_shares": {"Si": 0.0, "O": 0.42, "Hf": 0.57, "Ba": 0.0, "Y": 0.0}, "threshold_shift_V": -0.222, "largest_force_left_eV_per_angstrom": 0.062, "dopants": {"Ba": {"effective_coordination_number": 5.65, "oxygen_bond_angstrom": 2.719, "share_of_its_oxygens_on_Si": 0.42, "share_of_its_oxygens_on_Hf": 0.58}, "Y": {"effective_coordination_number": 4.82, "oxygen_bond_angstrom": 2.232, "share_of_its_oxygens_on_Si": 0.38, "share_of_its_oxygens_on_Hf": 0.5}}, "Si_O_Si_bridges": 43, "oxygens_on_one_Si": 10, "O_O_bonds": 0}, "structure_from_the_learned_potentials": {"cell_angstrom": [10.5, 10.5, 29.0], "elements": "Si O Si O O Si Si O Si O O O O Si O Si O O O O Si O Si O O Si Si Si O O O O Si O O Si O O O Si O O O Si O Si O O O O O O O Si Si O O O O O O O Si Si Si O Si O O Si O O O Hf O O O Hf Hf O Hf O O O O O O O O O O Hf O O O Hf O O O Hf O O O O O Hf O O O Hf O Hf O Hf Hf O Hf O O O O O Hf Hf O Hf Hf O O O Hf O Hf Hf O O Hf O O O Hf O Hf Hf O O O Ba Y Ba O Y O O Ba O O O Ba O Y Y", "tags": "000011000110111111111010000111101010110101001101010011001110000000001100122111212212122122211111112122112221221221221211122211112212211221222111111111111111111111", "positions_angstrom": [[4.75, 7.036, 8.456], [2.42, 5.132, 5.71], [0.911, 1.338, 5.975], [9.968, 1.146, 5.206], [8.274, 0.648, 11.901], [7.255, 5.559, 9.111], [4.015, 5.354, 6.087], [6.361, 6.863, 8.666], [9.177, 10.267, 5.639], [9.958, 7.617, 9.213], [5.78, 0.317, 12.397], [8.077, 5.046, 7.808], [4.642, 2.439, 11.066], [1.811, 10.086, 10.812], [6.287, 4.374, 9.71], [9.254, 7.232, 10.625], [2.272, 1.152, 10.431], [2.564, 6.098, 11.842], [4.286, 1.123, 8.885], [4.797, 7.392, 12.652], [1.99, 4.728, 9.163], [4.184, 5.686, 7.696], [4.162, 6.446, 11.568], [8.884, 2.545, 7.92], [4.571, 6.675, 5.299], [6.017, 2.934, 6.062], [1.333, 4.062, 6.303], [6.785, 1.146, 11.47], [4.955, 4.969, 11.839], [8.468, 8.315, 11.424], [1.666, 9.04, 9.524], [9.097, 10.41, 7.279], [1.036, 5.488, 11.701], [2.568, 8.235, 5.318], [2.764, 9.538, 11.971], [8.727, 3.839, 6.947], [0.053, 6.777, 11.545], [6.726, 1.044, 9.804], [7.56, 3.459, 5.858], [7.445, 9.14, 16.952], [10.188, 4.301, 6.31], [6.883, 2.856, 11.782], [1.618, 2.688, 5.469], [0.97, 7.788, 8.671], [1.821, 6.36, 8.815], [9.784, 0.967, 11.361], [4.386, 8.223, 7.395], [10.206, 2.29, 12.154], [6.209, 0.022, 7.314], [9.721, 0.946, 9.731], [0.701, 8.116, 7.137], [10.209, 9.089, 5.118], [0.912, 4.567, 10.367], [3.506, 2.097, 9.929], [6.171, 10.5, 5.684], [0.667, 1.459, 7.574], [8.291, 5.928, 10.298], [3.185, 3.712, 9.703], [4.222, 6.981, 10.0], [5.818, 1.536, 5.223], [7.659, 10.104, 5.108], [1.819, 3.884, 7.825], [4.148, 8.184, 5.773], [5.887, 1.155, 8.424], [1.2, 8.951, 5.832], [4.926, 4.071, 5.67], [9.696, 1.158, 8.165], [5.078, 9.391, 5.183], [0.61, 4.805, 13.054], [5.654, 3.738, 11.062], [1.77, 10.483, 5.844], [5.759, 2.565, 7.633], [2.614, 0.064, 17.439], [4.412, 2.51, 23.467], [0.412, 9.514, 21.879], [7.047, 4.217, 20.15], [3.654, 8.663, 14.936], [6.15, 9.453, 19.648], [7.078, 7.76, 22.364], [9.692, 3.803, 19.683], [4.415, 6.009, 23.466], [3.269, 0.761, 23.889], [2.726, 3.6, 15.271], [5.711, 7.759, 23.837], [9.8, 2.869, 14.968], [0.414, 6.012, 21.878], [5.663, 9.513, 21.88], [6.682, 2.827, 14.727], [0.459, 4.26, 23.834], [8.188, 2.51, 22.075], [8.191, 6.011, 22.074], [2.612, 6.089, 19.575], [9.398, 7.777, 20.501], [6.627, 7.639, 20.156], [2.196, 7.876, 20.328], [6.333, 1.801, 16.283], [4.722, 0.501, 15.802], [1.825, 0.834, 20.244], [8.519, 4.261, 23.887], [0.693, 7.8, 17.131], [5.66, 2.512, 21.88], [3.271, 7.762, 23.888], [1.522, 2.466, 17.777], [0.36, 9.274, 18.679], [0.409, 2.51, 21.876], [9.664, 2.51, 23.463], [3.268, 4.261, 23.891], [4.39, 5.85, 18.968], [5.71, 4.26, 23.836], [9.667, 9.51, 23.467], [4.767, 2.797, 17.005], [9.663, 6.01, 23.464], [0.462, 0.762, 23.836], [3.048, 2.006, 16.392], [1.827, 4.261, 22.363], [2.941, 9.512, 22.076], [3.988, 9.258, 16.732], [5.663, 6.01, 21.879], [8.073, 9.436, 18.477], [9.737, 1.228, 19.545], [1.911, 4.286, 20.242], [8.521, 0.763, 23.891], [4.414, 9.511, 23.465], [7.077, 0.761, 22.365], [2.354, 1.095, 14.58], [9.463, 9.63, 20.018], [9.744, 5.906, 19.923], [6.415, 5.495, 17.114], [2.938, 2.512, 22.078], [2.941, 6.01, 22.077], [6.389, 5.803, 19.037], [5.711, 0.762, 23.838], [1.827, 0.76, 22.362], [2.341, 9.671, 19.294], [7.749, 5.474, 14.215], [8.189, 9.511, 22.083], [1.829, 7.761, 22.362], [4.306, 9.76, 19.243], [8.52, 7.758, 23.89], [0.461, 7.762, 23.835], [7.076, 4.261, 22.362], [0.76, 6.211, 18.708], [8.071, 2.5, 19.604], [0.884, 2.584, 19.614], [0.52, 9.176, 15.815], [7.674, 2.349, 17.732], [0.365, 10.248, 11.609], [1.147, 8.09, 13.683], [8.402, 3.555, 13.503], [7.079, 8.211, 13.353], [8.426, 6.14, 18.536], [8.477, 5.806, 16.214], [7.476, 0.024, 16.123], [5.905, 8.843, 17.496], [4.912, 4.997, 15.135], [7.179, 0.652, 20.25], [8.063, 7.964, 16.095], [0.073, 6.424, 15.948], [10.074, 0.88, 16.608], [2.671, 7.894, 17.692], [1.128, 2.884, 13.89], [3.948, 10.398, 13.594]]}, "structure_after_r2SCAN": {"cell_angstrom": [10.5, 10.5, 29.0], "elements": "Si O Si O O Si Si O Si O O O O Si O Si O O O O Si O Si O O Si Si Si O O O O Si O O Si O O O Si O O O Si O Si O O O O O O O Si Si O O O O O O O Si Si Si O Si O O Si O O O Hf O O O Hf Hf O Hf O O O O O O O O O O Hf O O O Hf O O O Hf O O O O O Hf O O O Hf O Hf O Hf Hf O Hf O O O O O Hf Hf O Hf Hf O O O Hf O Hf Hf O O Hf O O O Hf O Hf Hf O O O Ba Y Ba O Y O O Ba O O O Ba O Y Y", "tags": "000011000110111111111010000111101010110101001101010011001110000000001100122111212212122122211111112122112221221221221211122211112212211221222111111111111111111111", "positions_angstrom": [[4.75, 7.036, 8.456], [2.42, 5.132, 5.71], [0.911, 1.338, 5.975], [9.968, 1.146, 5.206], [8.388, 0.711, 11.894], [7.262, 5.566, 9.103], [4.015, 5.354, 6.087], [6.361, 6.863, 8.666], [9.177, 10.267, 5.639], [9.937, 7.629, 9.146], [5.904, 0.321, 12.328], [8.077, 5.046, 7.808], [4.655, 2.431, 11.042], [1.872, 10.086, 10.756], [6.294, 4.374, 9.673], [9.233, 7.292, 10.564], [2.272, 1.166, 10.381], [2.543, 6.015, 11.778], [4.291, 1.124, 8.881], [4.779, 7.292, 12.659], [1.968, 4.737, 9.151], [4.184, 5.686, 7.696], [4.155, 6.388, 11.541], [8.884, 2.545, 7.92], [4.571, 6.675, 5.299], [6.017, 2.934, 6.062], [1.333, 4.062, 6.303], [6.904, 1.169, 11.424], [4.958, 4.923, 11.798], [8.439, 8.402, 11.311], [1.687, 9.039, 9.486], [9.097, 10.41, 7.279], [0.97, 5.535, 11.6], [2.568, 8.235, 5.318], [2.89, 9.562, 11.863], [8.727, 3.839, 6.947], [0.079, 6.883, 11.448], [6.777, 1.047, 9.77], [7.56, 3.459, 5.858], [7.818, 9.249, 16.666], [10.188, 4.301, 6.31], [6.945, 2.868, 11.706], [1.618, 2.688, 5.469], [0.97, 7.788, 8.671], [1.825, 6.368, 8.815], [9.905, 0.968, 11.353], [4.386, 8.223, 7.395], [10.388, 2.265, 12.152], [6.209, 0.022, 7.314], [9.778, 0.963, 9.731], [0.701, 8.116, 7.137], [10.209, 9.089, 5.118], [0.823, 4.586, 10.291], [3.508, 2.114, 9.908], [6.171, 10.5, 5.684], [0.667, 1.459, 7.574], [8.296, 5.951, 10.293], [3.155, 3.727, 9.729], [4.212, 6.969, 9.994], [5.818, 1.536, 5.223], [7.659, 10.104, 5.108], [1.819, 3.884, 7.825], [4.148, 8.184, 5.773], [5.887, 1.155, 8.424], [1.2, 8.951, 5.832], [4.926, 4.071, 5.67], [9.696, 1.158, 8.165], [5.078, 9.391, 5.183], [0.435, 4.854, 12.916], [5.686, 3.715, 11.02], [1.77, 10.483, 5.844], [5.759, 2.565, 7.633], [2.96, 0.228, 17.244], [4.853, 2.679, 23.201], [0.853, 9.683, 21.612], [7.47, 4.394, 19.887], [3.919, 8.821, 14.78], [6.548, 9.606, 19.367], [7.519, 7.929, 22.098], [10.081, 3.969, 19.45], [4.856, 6.178, 23.2], [3.71, 0.93, 23.623], [3.033, 3.761, 15.063], [6.152, 7.927, 23.57], [10.004, 3.161, 14.916], [0.855, 6.181, 21.612], [6.103, 9.682, 21.614], [6.967, 2.973, 14.53], [0.9, 4.429, 23.567], [8.629, 2.679, 21.809], [8.631, 6.179, 21.807], [3.032, 6.251, 19.316], [9.774, 7.944, 20.278], [7.029, 7.812, 19.884], [2.631, 8.027, 20.078], [6.65, 1.918, 16.058], [5.004, 0.658, 15.564], [2.261, 1.036, 19.99], [8.959, 4.429, 23.62], [1.064, 7.93, 16.951], [6.1, 2.68, 21.614], [3.711, 7.93, 23.622], [1.838, 2.645, 17.522], [0.759, 9.432, 18.485], [0.85, 2.678, 21.61], [10.105, 2.678, 23.197], [3.709, 4.43, 23.625], [4.811, 6.041, 18.685], [6.151, 4.428, 23.57], [10.108, 9.678, 23.201], [5.099, 2.927, 16.797], [10.104, 6.178, 23.198], [0.903, 0.93, 23.569], [3.358, 2.165, 16.199], [2.268, 4.429, 22.096], [3.381, 9.68, 21.81], [4.346, 9.425, 16.544], [6.104, 6.179, 21.613], [8.479, 9.579, 18.17], [10.143, 1.392, 19.295], [2.354, 4.434, 19.978], [8.962, 0.931, 23.625], [4.855, 9.679, 23.199], [7.518, 0.929, 22.099], [2.497, 1.263, 14.469], [9.817, 9.793, 19.76], [10.117, 6.072, 19.684], [6.859, 5.542, 16.874], [3.378, 2.68, 21.812], [3.382, 6.178, 21.81], [6.813, 5.959, 18.759], [6.151, 0.931, 23.572], [2.268, 0.928, 22.095], [2.725, 9.845, 19.086], [8.012, 5.626, 13.986], [8.63, 9.68, 21.816], [2.27, 7.929, 22.096], [4.701, 9.897, 18.955], [8.961, 7.926, 23.624], [0.902, 7.93, 23.568], [7.517, 4.429, 22.096], [1.152, 6.364, 18.495], [8.47, 2.649, 19.366], [1.273, 2.763, 19.376], [0.8, 9.314, 15.657], [7.988, 2.426, 17.529], [0.439, 10.209, 11.579], [1.328, 8.091, 13.582], [8.678, 3.7, 13.295], [7.102, 8.252, 13.274], [8.851, 6.342, 18.256], [8.892, 5.864, 15.938], [7.793, 0.13, 15.831], [6.285, 8.955, 17.231], [5.26, 5.106, 14.938], [7.63, 0.776, 19.989], [8.409, 8.048, 15.822], [0.496, 6.56, 15.716], [10.382, 1.019, 16.41], [3.038, 8.044, 17.474], [1.335, 3.092, 13.836], [4.041, 10.542, 13.454]]}, "run_times": ["melt and quench of 2 cells with the learned potential PET-MAD, 64 runs (162 atoms): 2,029 to 4,530 s each on 4 vCPUs (AMD EPYC, Intel Xeon).", "r²SCAN relaxation, 128 runs (162 atoms): 105 to 1,453 s each on 16 vCPUs (AMD EPYC, Intel Xeon).", "HSE06 single point, 4 runs (162 atoms): 361 to 460 s each on 16 vCPUs (AMD EPYC)."]}